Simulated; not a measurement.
{"formula": "Mn2FeO4", "space_group": "Imma", "property": "a calculation that gave no result", "of": {"calculation": "magnetocrystalline anisotropy", "settings": {"functional": "r2SCAN", "self-consistent": false}}, "method": {"name": "magnetocrystalline anisotropy, for the crystal as relaxed in r²SCAN+U (U = 1.7 eV on Mn and 2.5 eV on Fe)", "program": "dft"}, "notes": ["The remaining notes are on the crystal's structure and ground state.", "r²SCAN+U can choose the wrong magnetic order, or give one to a crystal that really has none."], "caution": "The crystal's structure or ground state is in some doubt; see the notes after the results.", "structure": {"cell": {"a": 6.098, "b": 6.205, "c": 8.244}, "sites": [["Mn", "4a", 0, 0, 0], ["Mn", "4e", 0, 0.25, 0.6316], ["Fe", "4c", 0.25, 0.25, 0.25], ["O", "8h", 0, 0.025, 0.233], ["O", "8i", 0.2302, 0.25, 0.0101]], "relaxed_in": "r²SCAN+U (U = 1.7 eV on Mn and 2.5 eV on Fe)", "starting_structure": "a calculated one from the Materials Project"}, "ground_state": {"method": "r²SCAN+U", "program": "dft", "energy_above_hull_meV_per_atom": 19, "magnetic_order": "ferrimagnetic", "kind_of_order_is_decided_in_this_method": false}, "notes_on_the_results": {"notes": ["The anisotropy is not settled, since the spins' response to spin–orbit coupling comes out unstable. An unstable response may be the method's fault, or the calculated collinear order may be no minimum.", "The remaining notes are on the crystal's structure and ground state.", "The crystal comes out as a metal with its U, which suits insulators: a U favours moments, and an order of charges or orbitals that would open a gap can be missed."]}, "run_times": {"this_calculation": ["r²SCAN single point with force-theorem magnetic anisotropy, stopped by an error, 3 runs (14 atoms, 7×7×7 k-mesh, spin-polarised): 43 to 73 s each on 16 vCPUs (AMD EPYC), summing to 2.7 min."]}}